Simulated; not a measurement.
{"formula": "Li5ReO6", "space_group": "C2/m", "property": "point defect", "of": {"defect": "Re vacancy"}, "method": {"name": "HSE06 supercell at one k-point, with the atoms held where r²SCAN left them after a search in PBEsol, and corrected for its size", "program": "VASP 6.6.1, with our DFT code for the band gap and the permittivities, and pydefect 0.10.1 for the correction"}, "notes": ["Charges from +3 to −7 were calculated, in a supercell of 96 atoms whose images lie 10.0 Å apart. There, at one mean-value k-point, away from Γ, VASP relaxed 90 defect structures with PBEsol, and then, with r²SCAN, the best at each charge that the defect held. A relaxation stops, often at its first step in the second functional, once it is predicted to gain under 4 meV more in the first or 8 meV in the second, and that gain is counted. One that runs out of steps may have up to 50 meV left. The size correction (after Kumagai and Oba) uses a static permittivity of 18 to 25 by axis.", "The remaining notes are on the crystal's structure and ground state.", "The gap in r²SCAN is typically 20 to 30% too narrow, by our tests."], "caution": "Some of these results are doubtful; see the notes after them.", "values": {"stable_charges": null, "transition_levels": null}, "structure": {"cell": {"a": 5.029, "b": 8.676, "c": 4.997, "beta": 110.03}, "sites": [["Li", "2a", 0, 0, 0], ["Li", "4g", 0, 0.3233, 0], ["Li", "4h", 0, 0.1663, 0.5], ["Re", "2d", 0, 0.5, 0.5], ["O", "4i", 0.2717, 0, 0.7266], ["O", "8j", 0.2304, 0.3468, 0.734]], "relaxed_in": "r²SCAN", "starting_structure": "a measured one from the Crystallography Open Database"}, "ground_state": {"method": "r²SCAN", "program": "our DFT code", "energy_above_hull_meV_per_atom": 0, "magnetic_order": "none"}, "notes_on_the_results": {"notes": ["VASP then ran HSE06 on eight of the defect's structures and on the perfect cell, with the atoms held. Those are the states that were stable in r²SCAN or might become so, and the hybrid hasn't tested any other charge. The valence-band top is the perfect cell's highest level, moved by r²SCAN's step from its k-point to the true top, and the gap of 3.6 eV is HSE06's by our DFT code. These values leave out spin–orbit coupling, which narrows the ground state's gap by 0.08 eV.", "Its levels in HSE06 aren't settled, since not every run finished soundly.", "Counting from the valence-band top, the study from r²SCAN's energies, in the same gap, has (+3/+2) at 0.92 eV; (+2/+1) at 2.02 eV; (+1/0) at 2.76 eV; (0/−2) unsettled at 3.10 eV; (−2/−3) at 3.33 eV. That study's energy at a charge of 0 isn't plain r²SCAN's, whose self-interaction tends to spread a carrier. The trapped electron's energy is taken from its orbital, as calculated in the same structure without that carrier. Not all of that study's levels are settled.", "These further numbers aren't settled. By HSE06's own states, at +3, +1 and −2, (+3/+1) lies 1.26 eV above the valence-band top, and (+1/−2) lies 0.42 eV below the conduction-band bottom."], "on_the_method": {"known_error": "This sort of defect wasn't checked systematically, but donors' levels deeper than 0.1 eV were 0.3 eV from measured ones on average, and anion vacancies' 0.5 eV."}}, "run_times": {"this_property": ["Our DFT code, r²SCAN single point (12 atoms, 100 k-points): 5 s on 4 vCPUs (AMD EPYC).", "Our DFT code, HSE06 single point with band energies (12 atoms, 100 k-points, bands at 6 k-points): 57 s on 16 vCPUs (Intel Xeon).", "Our DFT code, r²SCAN single point with band energies (12 atoms, 6×6×6 k-mesh, bands at 4 k-points): 5 s on 4 vCPUs (AMD EPYC).", "Our DFT code, r²SCAN DFPT Γ-point phonons, permittivity and Born charges with their ground state (12 atoms, 135 k-points, further k-points of its own for the field's response): 17 s on 16 vCPUs (AMD EPYC).", "pydefect, finite-size charge corrections, 115 runs: 2 to 3 s each on 4 vCPUs, summing to 4.3 min.", "Its runs, timed or not, include those on the perfect crystal, and the semilocal search for the defect's structures."]}}